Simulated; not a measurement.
{"formula": "Rb3Bi2Cl6F3", "space_group": "P-3m1", "property": "orbital make-up of the electronic states", "method": {"name": "r²SCAN+rVV10, with Löwdin's projections of the states", "program": "our DFT code", "known_error": "In our tests on 61 crystals, our DFT code and VASP agreed within 0.05 eV on a centre and 1 point on a share nine times in ten, but another choice of orbitals often changes a share by 10 to 60% of itself, and typically moves a centre by 0.1 eV, or by 0.3 for an early metal's d and 0.7 for a metal's p."}, "notes": ["Our DFT code projects the states on free atoms' orbitals, made orthogonal by Löwdin's method, and our own script averages over energy, so counts and shares are approximate.", "A shell's centre is the mean energy of the middle 80% of its filled states, over all its element's atoms, and its marks are the means around their 10% and 90% points. Its count includes its share of the bonds, so a formally empty shell has one too.", "What a shell has below the lowest energy that is counted, as in the 2s bands of N, O and F, is left out, so its count can be short.", "Energies are from the valence-band top, and states are counted down to −12 eV, or −17 for Rb 4p and Bi 6s. A shell may have gaps between its marks, so its centre is a mean and needn't be a level. Weight in a distant band can pull a mark far out, and the centre too.", "The shares of the highest filled and the lowest empty state are means over any states that are degenerate with them. Those within 0.3 eV can differ, since a flatter band nearby can outweigh that state.", "The rest of the states lies in shells that aren't named, such as most elements' outer s, or in no orbital, as between the atoms. Most metals' empty p shells aren't projected on, so their neighbours' counts and shares take in part of that weight.", "These states are calculated without spin–orbit coupling, which would split Bi 6p and Rb 4p.", "The remaining notes are on the crystal's structure and ground state.", "Without spin–orbit coupling, the gap in r²SCAN+rVV10 of a compound of Pb, Bi or Po can be far wider than the real one, as it is in PbTe and Bi₂Te₃.", "With spin–orbit coupling a gap in r²SCAN+rVV10 is usually too narrow, so it needn't be nearer the real one than the gap without."], "values": {"filled_shells": {"Rb 4p": {"electrons_per_atom": 6.0, "centre_eV": -9.49, "lower_mark_eV": -9.6, "upper_mark_eV": -9.4}, "Bi 6s": {"electrons_per_atom": 1.9, "centre_eV": -8.47, "lower_mark_eV": -12.3, "upper_mark_eV": -0.8}, "Bi 6p": {"electrons_per_atom": 1.3, "centre_eV": -3.68, "lower_mark_eV": -5.0, "upper_mark_eV": -1.5}, "Cl 3p": {"electrons_per_atom": 5.5, "centre_eV": -1.78, "lower_mark_eV": -3.2, "upper_mark_eV": -0.9}, "F 2p": {"electrons_per_atom": 5.7, "centre_eV": -3.59, "lower_mark_eV": -4.9, "upper_mark_eV": -2.3}}, "shares_within_0.3_eV_of_the_valence_band_top_percent": {"Cl 3p": 54, "F 2p": 22, "Bi 6s": 20, "Bi 6p": 3, "the rest": 1}, "shares_within_0.3_eV_of_the_conduction_band_bottom_percent": {"Bi 6p": 60, "Cl 3p": 19, "Bi 6s": 3, "the rest": 18}, "shares_of_the_highest_filled_state_percent": {"Cl 3p": 53, "F 2p": 24, "Bi 6s": 22, "Bi 6p": 1}, "shares_of_the_lowest_empty_state_percent": {"Bi 6p": 62, "Cl 3p": 17, "Bi 6s": 3, "the rest": 18}}, "structure": {"cell": {"a": 7.141, "c": 8.57}, "sites": [["Rb", "1a", 0, 0, 0], ["Rb", "2d", "1/3", "2/3", 0.3636], ["Bi", "2d", "1/3", "2/3", 0.8637], ["Cl", "6i", 0.1648, 0.8352, 0.6822], ["F", "3e", 0.5, 0, 0]], "relaxed_in": "r²SCAN+rVV10", "starting_structure": "a calculated one, made by putting other elements into a structure from the Materials Project or the Crystallography Open Database and relaxing it with the learned potential PET-OMat"}, "ground_state": {"method": "r²SCAN+rVV10", "program": "our DFT code", "energy_above_hull_meV_per_atom": 70, "magnetic_order": "none"}, "notes_on_the_results": {"notes": ["The highest energy at which Rb 4p holds most of the states is −9.33 eV, with no empty range between that and the next filled states."]}, "run_times": {"this_property": ["Our DFT code, r²SCAN+rVV10 single point with density of states (14 atoms, 48 k-points, 567-point k-mesh for the density of states): 23 s on 16 vCPUs (Intel Xeon)."]}}